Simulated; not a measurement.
{"formula": "CsBaSbF6", "space_group": "P3", "property": "spin–orbit splittings at the band edges", "method": {"name": "r²SCAN with spin–orbit coupling", "program": "dft", "known_error": "In our tests on 11 semiconductors with no atom heavier than tellurium, r²SCAN's split-off energies were typically 5% under the measured ones (in Carrier and Wei, arXiv:cond-mat/0403409), while its gaps are usually too narrow, and its spin splittings have had only one test against measurement (Sakano et al., arXiv:1205.3005)."}, "notes": ["The bands, and so the gap, were made self-consistent with spin–orbit coupling, with no atom moved.", "Coordinates of k are in the reciprocal axes of the conventional cell.", "The remaining notes are on the crystal's structure and ground state.", "The gap of a halide in r²SCAN is typically 25 to 35% too narrow, by our tests."], "structure": {"cell": {"a": 6.72, "c": 4.163}, "sites": [["Cs", "1a", 0, 0, 0], ["Ba", "1b", "1/3", "2/3", 0.4099], ["Sb", "1c", "2/3", "1/3", 0.7842], ["F", "3d", 0.0575, 0.4483, 0.9058], ["F", "3d", 0.4041, 0.2678, 0.4763]], "relaxed_in": "r²SCAN", "starting_structure": "a calculated one from the Alexandria database"}, "values": {"r²SCAN_gap_without_the_coupling_eV": 5.49, "r²SCAN_gap_with_the_coupling_eV": 5.37, "valence_top_at": "near k = (0.64, −0.33, 0.47)", "conduction_bottom_at": "near k = (0.37, 0, 0)", "valence_spin_splitting_meV": 2, "conduction_spin_splitting_meV": 60, "conduction_spin_splitting_coefficient_α_eV_Å": 0.24}, "ground_state": {"method": "r²SCAN", "program": "dft", "energy_above_hull_meV_per_atom": 46, "magnetic_order": "none"}, "notes_on_the_results": {"notes": ["Without the coupling, neither edge is a threefold level that lies clear of the other bands, so no split-off energy is given.", "Spins at the valence edge: the band's two branches lie 1.6 meV apart. The edge is a valley away from the k-points at which time reversal makes them meet, so it has no linear coefficient.", "Spins at the conduction edge: the band's two branches lie 60 meV apart. The edge lies 0.135 Å⁻¹ from M, where time reversal makes them meet, and 20 meV lower than the band there. Near M they part by 2αk, with a linear coefficient α of 0.24 eV Å roughly along [3 2 −1] and next to nothing across it. The spins keep mostly to one axis, roughly along [0 1 −1]. Their component along it makes up 99% of their squared length, with each direction of k weighted by its splitting squared. The points that are equivalent to it, or nearly, have other axes, and over them all the share is 34%. Rashba's pattern makes up 50% of the spins' squared length, with the same weights."]}, "run_times": {"this_property": ["r²SCAN+SOC single point with band energies (9 atoms, 72 k-points, with a search for the band edges over many further k-points): 8 s on 16 vCPUs (AMD EPYC)."]}}